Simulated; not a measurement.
{"fragment": "Al(N(CH3)2)2Cp", "formula": "AlC9H17N2", "abbreviations": {"Cp": "cyclopentadienyl, C5H5"}, "face": "RuAl(110)", "about": "Part of a network of reactions for the thermal atomic layer deposition of RuAl on itself. The slab was cut from the crystal at rev-vdW-DF2's lattice (a = 2.993 Å), and is 6.3 Å thick, with its lowest 50% of atoms held and Al and Ru outermost. In rev-vdW-DF2 its surface energy is 42% above that of the lowest face that was tried, (100), at chemical potentials midway between those of the film's equilibria with its two neighbouring solids. In rev-vdW-DF2's tests of this slab with Cl, CO and an adatom, a finer k-mesh than the energies' moved an energy of adsorption by up to 0.007 eV (0.4%), a wider cell (where the site was the same) by 0.01 eV (0.6%), and more held layers by 0.05 eV (2.7%), where the percentages are of those energies' mean size. The clean slab has no moment in rev-vdW-DF2, but r²SCAN+rVV10 has a magnetic state that is 1 meV an atom lower, which isn't used.", "method": "Plane-wave PAW DFT. rev-vdW-DF2 made the structures and vibrations, from starts that learned potentials proposed, and r²SCAN+rVV10, optB88-vdW and RPBE are single points on those structures. optB88-vdW is close kin to rev-vdW-DF2, so their agreement shows little, and RPBE has no dispersion, so it binds large fragments too weakly. A star marks what is adsorbed. Each fragment is alone in its cell on a clean face, where a film that grows is crowded and rough. Energies are electronic, with no zero-point energy unless they say so. The slab is Al56Ru56, with its lowest 56 atoms held, in a cell of 1.77 nm² by 22.5 Å, with a dipole correction. Its k-mesh is 2×2 shifted for structures and 3×3 shifted for energies, which are extrapolated from a Gaussian smearing of 0.2 eV. Each energy had a search for lower electronic states. rev-vdW-DF2's also tested for a magnet, and the other methods have spin only where it found one. Free molecules and solids were relaxed in rev-vdW-DF2 too, in cells and meshes of their own, and each method has one cutoff for them and the slab. Atoms count as bonded within 1.22 times the sum of their covalent radii plus 0.1 Å, and hollows of different stacking aren't told apart. Wavenumbers are with the slab held still, so by the reduced mass the stretch of a bond to one of its atoms is too low, by up to about half where that atom is much the lighter.", "search": "The learned potential PET-MAD relaxed 112 starts, which were made by docking it at random sites. It then tried 96 changes to the lowest. Another learned potential relaxed 144 more starts. DFT relaxed 3 of the proposed structures.", "known_errors": ["Against 9 binding energies of H, O and small molecules on Ru, Rh and Ir, derived from measurements, the mean absolute error was 0.33 eV (29% of the mean size) in rev-vdW-DF2, 0.49 (43%) in r²SCAN+rVV10, 0.33 (29%) in optB88-vdW and 0.29 (25%) in RPBE. In rev-vdW-DF2, all of them were too strong. RPBE's error is mostly that of NH₃ and two alkanes, which it binds too weakly or not at all. In rev-vdW-DF2, 7 differences between them of over 0.2 eV (0.61 on average) were 25% off, and 100% had the right sign. So rev-vdW-DF2 missed our pass mark (0.2 eV and 25%, with differences under 50% off and 85% right in sign). Trends between faces are barely tested. No measured case had a halogen, a precursor or a large ligand, or was on Mo or a compound.", "In all 26 whole reactions that were checked against tabulated enthalpies (of metal halides, carbonyls and RuO₄), all four methods put the way from the gaseous precursor to the film too far uphill, by a mean 1.6 to 1.9 eV a molecule (47% to 57% of the mean size). Their spread doesn't show this error, and how it's shared among the steps is unknown.", "A random 75 early fragments were searched again, about three times as hard and from another seed. In rev-vdW-DF2 that found a state over 0.1 eV lower (3% of a mean formation energy) in 6 of them, by at most 0.8 eV. The larger ones among them had had about 50 to 65 starts on PET-MAD, where later ones have 112."], "first_starts_that_became_something_else_on_PET-MAD": {"Al(cyclo[CCHCHCHCH])(N(CH3)2)2* + H*": 5}, "adsorption_energy_eV": {"reaction": "Al(N(CH3)2)2Cp(g) → Al(N(CH3)2)2(Cp)*", "rev-vdW-DF2": -4.14, "r²SCAN+rVV10": -4.49, "optB88-vdW": -3.97, "RPBE": -1.45, "range": "3.04 eV, 87% of their mean size (0.52 eV without RPBE)", "signs": "agree"}, "formation_energy_eV": {"reaction": "Al(solid) + 9 CH4(g) + 2 NH3(g) → Al(N(CH3)2)2(Cp)* + 12.5 H2(g)", "rev-vdW-DF2": 5.09, "r²SCAN+rVV10": 5.96, "optB88-vdW": 4.95, "RPBE": 9.52, "range": "4.57 eV, 72% of their mean size (1.01 eV without RPBE)", "signs": "agree"}, "desorption": {"about": "Whole, by detailed balance with an ideal gas, assuming that every collision sticks with no barrier, on 15 sites a nm². It may react sooner. The adsorbate's atoms vibrate harmonically on a rigid slab, with imaginary modes and those under 50 cm⁻¹ raised to that, which understates the entropy of what is loosely bound.", "°C": [200, 300, 400], "rev-vdW-DF2_zero_point_change_on_adsorbing_eV": 0.04, "free_energy_of_adsorption_at_10_Pa_eV": {"rev-vdW-DF2": [-2.35, -1.97, -1.6], "r²SCAN+rVV10": [-2.7, -2.32, -1.95], "optB88-vdW": [-2.18, -1.8, -1.43], "RPBE": [0.34, 0.72, 1.09]}, "log10_rate_constant_per_s": {"rev-vdW-DF2": [-21.2, -13.6, -8.3], "r²SCAN+rVV10": [-24.9, -16.7, -10.9], "optB88-vdW": [-19.4, -12.1, -7.0], "RPBE": [7.4, 10.1, 11.8], "range": [32.3, 26.8, 22.7], "range_without_RPBE": [5.5, 4.6, 3.9]}}, "in_rev-vdW-DF2": {"bonded": "Al to 1 Al and 2 Ru; N to 1 Ru (×2); C to 1 Ru (×4)", "bonds_to_the_slab_Å": {"Al1–Ru(s)": [2.62, 2.62], "Al1–Al(s)": [2.63], "N6–Ru(s)": [2.28], "N15–Ru(s)": [2.28], "C22–Ru(s)": [2.23], "C24–Ru(s)": [2.25], "C26–Ru(s)": [2.25], "C28–Ru(s)": [2.23]}, "own_bonds_Å": {"Al1–N6": 1.9, "C2–N6": 1.47, "N6–C7": 1.47, "Al1–N15": 1.9, "C11–N15": 1.47, "N15–C16": 1.47, "Al1–C20": 2.05, "C20–C22": 1.53, "C22–C24": 1.44, "C24–C26": 1.49, "C20–C28": 1.53, "C26–C28": 1.44}, "bader_charge_e": "not given, as its basins were doubtful", "work_function_eV": {"clean": 4.91, "with_it": 4.05}, "d_band_centre_of_the_bonded_atoms_when_clean_eV": -0.83, "largest_move_of_a_slab_atom_Å": 0.22, "wavenumbers_cm-1": "76 87 103 142 146 159 168 180 195 215 220 240 247 255 275 292 303 307 330 347 381 382 417 427 430 534 553 578 592 718 727 782 799 878 896 900 919 921 947 951 1005 1008 1019 1041 1050 1069 1072 1097 1104 1119 1122 1132 1200 1201 1227 1276 1304 1335 1378 1382 1402 1404 1408 1418 1421 1426 1427 1440 1440 1451 2762 2848 2849 2869 2873 2896 2897 2917 2921 3013 3031 3048 3056 3058 3061 3080 3083", "poses_and_their_eV_above_it_on_the_structures_mesh": [["Al to 1 Al and 2 Ru; N to 1 Ru (×2); C to 1 Ru (×4)", 0.0], ["Al to 1 Al and 2 Ru; N to 1 Ru; C to 1 Al and 1 Ru (×2); C to 1 Ru (×3)", 0.49], ["Al to 1 Al and 2 Ru; N to 1 Ru (×2); C to 1 Ru (×3); C to 2 Ru; H to 1 Ru", 0.52]], "structure_Å": "Al1 0.00 0.00 2.12; C2 2.69 -0.85 3.02; H3 2.49 -1.82 2.57; H4 2.52 -0.91 4.12; H5 3.77 -0.63 2.86; N6 1.86 0.22 2.44; C7 2.34 1.48 3.04; H8 3.39 1.67 2.74; H9 1.74 2.33 2.70; H10 2.30 1.43 4.14; C11 -2.17 -1.71 3.04; H12 -2.70 -2.64 2.74; H13 -2.78 -0.86 2.71; H14 -2.11 -1.69 4.15; N15 -0.83 -1.68 2.44; C16 -0.10 -2.83 3.02; H17 0.02 -2.69 4.11; H18 0.89 -2.96 2.56; H19 -0.66 -3.76 2.85; C20 -1.15 1.63 2.62; H21 -1.12 1.58 3.74; C22 -2.64 1.67 2.25; H23 -3.32 0.97 2.73; C24 -3.06 3.03 2.10; H25 -4.00 3.41 2.50; C26 -1.84 3.89 2.10; H27 -1.88 4.91 2.50; C28 -0.69 3.04 2.25; H29 0.19 3.45 2.73; Al(s) -0.81 1.14 -0.10; Ru(s) -0.84 -1.53 0.16; Ru(s) 1.72 0.28 0.16; Ru(s) -3.25 1.98 0.12; Ru(s) -0.78 3.72 0.12"}, "notes_on_the_results": {"doubts": ["It has a ring that lies on the slab, and holds its Al by only one carbon, so it's well on the way to splitting."]}, "run_times": ["a search for a fragment's poses with the learned potential PET-MAD (141 atoms): 1,607 s on 16 vCPUs (AMD EPYC).", "relaxations with a learned potential, and not DFT (141 atoms): 27 s on one shared H100.", "rev-vdW-DF2 relaxation of a slab, 4 runs (112 to 141 atoms): 59 to 292 s each on 16 vCPUs (AMD EPYC, Intel Xeon).", "rev-vdW-DF2 single point on a slab, with a search for lower electronic states, 3 runs (112 to 141 atoms): 27 to 561 s each on 16 vCPUs (AMD EPYC, Intel Xeon).", "r²SCAN+rVV10 single point on a slab, with a search for lower electronic states, 2 runs (112 to 141 atoms): 295 to 475 s each on 16 vCPUs (AMD EPYC, Intel Xeon).", "optB88-vdW single point on a slab, with a search for lower electronic states, 2 runs (112 to 141 atoms): 58 to 168 s each on 16 vCPUs (AMD EPYC, Intel Xeon).", "RPBE single point on a slab, with a search for lower electronic states, 2 runs (112 to 141 atoms): 52 to 63 s each on 16 vCPUs (AMD EPYC).", "rev-vdW-DF2 force constants of an adsorbate by finite differences in the DFT code, 5 runs (141 atoms): 862 to 3,747 s each on 16 vCPUs (AMD EPYC, Intel Xeon)."]}